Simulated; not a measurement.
{"title": "H• breaking the Si–Si back bond of (*Si)₂SiCl₂, on Si(111), with one Cl on each top Si atom (after 1 Cl₂)", "sort": "a radical's attack on a back bond", "process": "chemical etching, by neutral molecules or atoms in a vacuum, with no ions, light or solvent", "equation": "(*Si)₂SiCl₂ + H(g) → (*Si)SiHCl₂ + *Si•", "notation": "A star marks an atom that is bound to the rest of the solid, a dot a dangling bond, and (g) one molecule or atom in the gas.", "surface": "Si(111), with one Cl on each top Si atom. The surface had already been through (*Si)₃SiCl + Cl₂(g) → (*Si)₂SiCl₂ + *SiCl. Each earlier step gave the lowest such product that a search found, whatever its barrier. Cl74 also leans on Si46, at 2.6 Å, which the site's formula leaves out.", "molecules": ["H, hydrogen atom"], "series": [{"series": "A radical breaks one of a surface atom's bonds (the surface: Si(111), with one Cl on each top Si atom; the site: 1; the bond: to *Si (a back bond); the atom's end groups: Cl₂; the atom's bonds to the solid: 2; the atom that the radical attacks: the reacting one; the earlier steps: 1 × Cl₂)", "what_changes": "the etchant", "here": "H"}, {"series": "A radical breaks one of a surface atom's bonds (the etchant: H; the atom's end groups: Cl₂; the atom's bonds to the solid: 2; the atom that the radical attacks: the reacting one; the earlier steps: 1 × Cl₂; the kind of bond: one to the solid)", "what_changes": "the surface and its site, and where an atom has unlike bonds the one that breaks", "here": "Si(111), with one Cl on each top Si atom; site 1; (*Si)₂SiCl₂; bond to *Si (a back bond)"}, {"series": "A radical breaks one of a surface atom's bonds (the etchant: H; the surface: Si(111), with one Cl on each top Si atom; the site: 1; the atom's end groups at first: Cl; the atom that the radical attacks: the reacting one; the kind of bond: one to the solid; the earlier steps' gas: Cl₂)", "what_changes": "the number of earlier steps on that atom", "here": "1, (*Si)₂SiCl₂, bond to *Si (a back bond)"}, {"series": "A radical breaks one of a surface atom's bonds (the etchant: H; the surface: Si(111), with one X on each top Si atom; the site: 1; the bond: to *Si (a back bond); the atom's end groups: X₂; the atom's bonds to the solid: 2; the atom that the radical attacks: the reacting one; the earlier steps: 1 × X₂)", "what_changes": "the halogen X", "here": "Cl"}], "method": {"slab": "The slab was cut from the bulk crystal, with 3 bilayers and an H-capped back. The lowest bilayer and its H are held. For this record DFT relaxed all but the 27 held atoms of the slab's 74 (Si₅₄H₉Cl₁₁), in a periodic cell of 11.53 by 11.53 Å at 120° (1.15 nm²) that is 27.5 Å high.", "dft": "Plane-wave PAW DFT, with a cutoff of 510 eV (around which the plane waves fade out), a 2×2 mesh of k-points shifted from Γ by 0.5 and 0.5 of a step, Gaussian smearing of 0.01 eV and a dipole correction. Each gas is one molecule in a box, at the same cutoff. Structures were converged on r²SCAN+rVV10's own forces, to 0.03 eV/Å unless a doubt says otherwise, by our optimiser, in which a learned potential only chooses the next point. Each energy is then a single point with a search for lower electronic states, magnetic ones included. The values in HSE06-D3(BJ), rev-vdW-DF2 and RPBE are such single points on r²SCAN+rVV10's structures, and not those methods' own minima or saddles. RPBE has no dispersion term, so can put a state that dispersion binds, as it does a large adsorbed molecule, far too high.", "search": "Paths were searched with the potential PET-MAD (PET-MAD-S 1.6, learned from r²SCAN without spin), with D3(BJ) added. From 2 choices of reacting atoms it relaxed 80 poses with the bonds half made, tried to climb from 2 of them to saddles, and drove the bonds from 26 other starts, and found 0 paths. The lowest paths, if any, were then tried in DFT. Each saddle has a negative curvature in DFT, and was followed down on both sides. A lower path, or another reaction altogether, may exist. Any barrier between the gas and the path's start wasn't searched for in DFT. Beside those counts, a second search from 22 new starts, with another learned potential, offered DFT no further path. Paths that begin after some other reaction were refused. The lowest product was also sought by a second search, from new starts. Products with no other broken bond were also sought from every side of the bond. The searches for paths gave DFT none of this step. In a further try DFT led the etchant to the bond along 5 open lines, which PET-MAD had helped to choose. It also started again from 1 saddle of earlier searches, with the product at any like bond now counting. On a line, one of the etchant's atoms was held near points 0.2 Å apart while the rest relaxed roughly, and was then let go. Saddles were sought freely from the humps of any line that ended as asked. Of 6 starts, 6 gave the step's new bonds with no other change, and none took the etchant to another atom or bond. The path that is given came from that try.", "clusters": "A value “on a cluster” is the slab's in HSE06-D3(BJ), plus the named method's less HSE06-D3(BJ)'s on H16Cl3Si7, which is cut from each structure around the reacting atoms, with H on its 15 cut bonds. A gas is its own cluster. Those runs are the DFT code's, all-electron and scalar-relativistic, with the functionals in x2c-TZVPPall with added diffuse functions, and with no counterpoise correction. CCSD(T) is on restricted Hartree–Fock orbitals, with a frozen core and frozen natural orbitals, in x2c-TZVPPall, and MP2 adds the step to x2c-QZVPPall with diffuse functions, without extrapolating. Whatever the cluster leaves out, such as most of a molecule's binding by dispersion, stays the hybrid's. As a test of the cut, the change from r²SCAN+rVV10 to HSE06-D3(BJ) in the barrier differs by 0.01 eV between cluster and slab, or 7% of that value.", "zero_point_terms": "They are harmonic, from the vibrations of 10 atoms at and around the reacting bonds, with all the others held.", "warnings": "The optimiser's points go through the program's interface for dynamics, which can warn of a trajectory's energy whenever the search jumps to an unrelated structure. A real change of electronic state at a given structure shows against its single point, and is then listed as a doubt."}, "known_errors": ["For five abstractions of H from silanes and germane by H or Br atoms in the gas, whose measured activation energies are 0.03 to 0.22 eV, r²SCAN+rVV10 and HSE06-D3(BJ) gave no barrier, and CCSD(T) on r²SCAN+rVV10's paths was 67% too low, so all missed our mark. The highest step of one atom's removal didn't predict the measured activation energies of eight whole etches of Si and SiO₂, and missed our mark. Three of those, all by halogens or their atoms, had a stage for which no path to a stable product was found, and the other five were off by 0.8 eV on average (about 80%).", "In a random 44 steps with a whole barrier, a harder search from another seed moved that by a mean 0.04 eV (3%), and lowered no highest saddle by over 0.05 eV, but in two it found only a barrier 0.3 or 0.5 eV (5 or 48%) higher. Of eight with a partial or stray path, it lowered one by 1.05 eV (75% of those barriers' mean). Of 11 with no barrier, it gave a saddle in one. ", "Energies are electronic ones, extrapolated to no smearing, with no zero-point, thermal or entropy terms and no spin–orbit coupling. They hold for this slab and coverage, and the slab's size wasn't varied for this case.", "A surface that earlier steps prepared may not be in its lowest form. ", "A radical's barrier depends on the side from which it comes, and even a harder search can miss the best side. "], "doubts": ["Semilocal DFT spreads an unpaired electron too widely, which usually lowers a radical's barriers, and can remove them.", "Some of these results are doubtful; see the notes after them."], "reacting_bonds": {"mechanism_searched": "The radical binds to the reacting Si atom, and the bond parts. An attack on the bond's other atom is another step.", "site_and_mechanism": "directly", "bonds_to_form": ["Si46–H75"], "bonds_to_break": ["Si46–Si45"]}, "outcome": "One saddle was found on the path. A free etchant may well be drawn to another atom first.", "values": [{"quantity": "barrier", "definition": "The energy of the saddle less that of the path's start.", "eV": {"r²SCAN+rVV10": 0.12, "CCSD(T) on a cluster": 0.22, "HSE06-D3(BJ)": 0.2, "rev-vdW-DF2": 0.12, "RPBE": 0.31, "ωB97M-V on a cluster": 0.23}, "agreement": "The slab's 3 methods with dispersion span 0.08 eV, or 67% of r²SCAN+rVV10's value.", "zero_point_term_to_add_eV": {"r²SCAN+rVV10": 0.02}}, {"quantity": "saddle's energy from the gas", "definition": "The energy of the saddle less that of the reactants apart. It's negative where the saddle lies below the gas's level.", "eV": {"r²SCAN+rVV10": 0.06, "CCSD(T) on a cluster": 0.2, "HSE06-D3(BJ)": 0.17, "rev-vdW-DF2": 0.05, "RPBE": 0.37, "ωB97M-V on a cluster": 0.26}, "agreement": "The slab's 3 methods with dispersion agree on the sign, and span 0.12 eV. RPBE, without dispersion, has the same sign as r²SCAN+rVV10.", "zero_point_term_to_add_eV": {"r²SCAN+rVV10": 0.04}}, {"quantity": "reverse barrier", "definition": "The energy of the saddle less that of the path's end.", "eV": {"r²SCAN+rVV10": 2.57, "CCSD(T) on a cluster": null, "HSE06-D3(BJ)": 2.35, "rev-vdW-DF2": 2.63, "RPBE": 2.91, "ωB97M-V on a cluster": null}, "agreement": "The slab's 3 methods with dispersion span 0.28 eV, or 11% of r²SCAN+rVV10's value.", "zero_point_term_to_add_eV": {"r²SCAN+rVV10": -0.16}}, {"quantity": "largest rise", "definition": "Each method's own largest rise from one state to a later one, between the reactants and the products, among the states that it calculated. In r²SCAN+rVV10 it's from the path's start to the saddle.", "eV": {"r²SCAN+rVV10": 0.12, "CCSD(T) on a cluster": 0.22, "HSE06-D3(BJ)": 0.2, "rev-vdW-DF2": 0.12, "RPBE": 0.37, "ωB97M-V on a cluster": 0.26}, "agreement": "The slab's 3 methods with dispersion span 0.08 eV, or 67% of r²SCAN+rVV10's value.", "zero_point_term_to_add_eV": {"r²SCAN+rVV10": 0.02}}, {"quantity": "adsorption energy", "definition": "The energy of the path's start less that of the reactants apart. It's negative where the gas binds, before it reacts. Only places near the reacting sites were searched.", "eV": {"r²SCAN+rVV10": -0.06, "CCSD(T) on a cluster": -0.02, "HSE06-D3(BJ)": -0.03, "rev-vdW-DF2": -0.07, "RPBE": 0.06, "ωB97M-V on a cluster": 0.02}, "agreement": "The slab's 3 methods with dispersion agree on the sign, and span 0.04 eV. RPBE, without dispersion, has the opposite sign to r²SCAN+rVV10.", "zero_point_term_to_add_eV": {"r²SCAN+rVV10": 0.03}}, {"quantity": "reaction energy", "definition": "The energy of the path's end less that of the reactants apart. It's negative where the step releases energy. The product is the minimum in which this path ends, and may not be the lowest.", "eV": {"r²SCAN+rVV10": -2.51, "CCSD(T) on a cluster": null, "HSE06-D3(BJ)": -2.18, "rev-vdW-DF2": -2.58, "RPBE": -2.53, "ωB97M-V on a cluster": null}, "agreement": "The slab's 3 methods with dispersion agree on the sign, and span 0.40 eV, or 16% of r²SCAN+rVV10's value. RPBE, without dispersion, has the same sign as r²SCAN+rVV10.", "zero_point_term_to_add_eV": {"r²SCAN+rVV10": 0.21}}], "notes": ["A separate search over sites and conformers found no product of this equation alone that lies more than 0.05 eV below this path's.", "CCSD(T) on a cluster gave no energy for the path's end. A closed shell or a doublet on the cluster can't stand for the slab's spin.", "ωB97M-V on a cluster gave no energy for the path's end. A closed shell or a doublet on the cluster can't stand for the slab's spin."], "states": {"about": "All of these are r²SCAN+rVV10's, unless a key names another method. An atom's number is its place in the cell, and a bonded neighbour is any atom within about 1.3 times the sum of the covalent radii, which at a saddle can be a mere contact. Energies count from the surface before the step, with any arriving gas far away. An imaginary wavenumber is from DFT's curvature along a direction that the optimiser's model gave, so its size is a lower limit. Stiff vibrations are the harmonic ones above 1300 cm⁻¹, of the atoms around the reacting bonds alone. Bader's charges are left out where their basins were doubtful, and on a slab with covalent bonds between like atoms, where their signs can mislead. Löwdin's are on another scale, and are too positive by the electrons that their orbitals miss, as their mean shows. Atoms' moments are Hirshfeld's. A slab's gap and edges are those of the whole thin slab at its k-points, surface states and underside included, so they aren't the material's own. Those points omit Γ, so they can overstate even the slab's gap, and serve only to compare states. The dipole is the whole cell's, and is positive where its positive end is on top.", "in_order": [{"state": "the surface before the step", "is": "a minimum", "lengths_Å": {"Si46–Si45": 2.42}, "bonded_neighbours_Å": {"Si45": "Si54 2.30, Si48 2.35, Si46 2.42, Si30 2.47", "Si46": "Cl64 2.05, Cl73 2.06, Cl74 2.61, Si45 2.42, Si43 2.42"}, "loewdin_charges_e": {"Si45": -0.02, "Si46": 0.63, "mean of all atoms": 0.05}, "gap_eV": {"r²SCAN+rVV10": 1.47, "HSE06-D3(BJ)": 1.9}, "band_edges_from_the_vacuum_eV": {"r²SCAN+rVV10": {"highest_filled": -6.08, "lowest_empty": -4.61}, "HSE06-D3(BJ)": {"highest_filled": -6.4, "lowest_empty": -4.51}}, "dipole_e_Å": -0.67}, {"state": "the arriving gas", "is": "an atom of H", "bonded_neighbours_Å": {"H75": "none"}, "loewdin_charges_e": {"H75": 0.0, "mean of all atoms": 0.0}, "moments_muB": {"molecule": 1.0, "H75": 1.0}}, {"state": "the path's start", "is": "a minimum", "energy_eV": -0.06, "lengths_Å": {"Si46–H75": 3.92, "Si46–Si45": 2.42}, "bonded_neighbours_Å": {"Si45": "Si54 2.31, Si48 2.35, Si46 2.42, Si30 2.46", "Si46": "Cl64 2.06, Cl73 2.06, Cl74 2.61, Si45 2.42, Si43 2.42", "H75": "none"}, "loewdin_charges_e": {"Si45": -0.02, "Si46": 0.63, "H75": -0.01, "mean of all atoms": 0.05}, "moments_muB": {"cell": 1.0, "H75": 0.92}, "gap_eV": {"r²SCAN+rVV10": 1.46, "HSE06-D3(BJ)": 1.89}, "dipole_e_Å": -0.69}, {"state": "the saddle", "is": "a saddle", "energy_eV": 0.06, "lengths_Å": {"Si46–H75": 2.69, "Si46–Si45": 2.43}, "angles_deg": {"Si45–Si46–H75": 79}, "imaginary_wavenumber_per_cm": 273, "bonded_neighbours_Å": {"Si45": "Si54 2.31, Si48 2.36, Si46 2.43, Si30 2.48", "Si46": "Cl73 2.06, Cl64 2.06, Cl74 2.61, Si43 2.40, Si45 2.43", "H75": "none"}, "loewdin_charges_e": {"Si45": -0.02, "Si46": 0.62, "H75": -0.03, "mean of all atoms": 0.05}, "moments_muB": {"cell": 1.0, "H75": 0.71}, "gap_eV": {"r²SCAN+rVV10": 1.45, "HSE06-D3(BJ)": 1.89}, "dipole_e_Å": -0.66}, {"state": "the path's end", "is": "a minimum", "energy_eV": -2.51, "lengths_Å": {"Si46–H75": 1.47, "Si46–Si45": 4.18}, "stiff_vibrations_per_cm": [2289], "bonded_neighbours_Å": {"Si45": "Cl74 2.27, Si54 2.30, Si48 2.30, Si30 2.31", "Si46": "H75 1.47, Cl73 2.05, Cl64 2.05, Si43 2.49", "H75": "Si46 1.47"}, "loewdin_charges_e": {"Si45": 0.13, "Si46": 0.75, "H75": -0.1, "mean of all atoms": 0.05}, "gap_eV": {"r²SCAN+rVV10": 0.0, "HSE06-D3(BJ)": 0.0}, "dipole_e_Å": -0.7, "other_bonds_since_the_reactants": "Si45–Cl74 formed"}]}, "structures": {"about": "Positions in Å of the reacting groups and the atoms that hold them, with the vacuum along +z. The minima and saddles are r²SCAN+rVV10's. The slab is periodic in its plane, so two bonded atoms may be printed a cell apart.", "the path's start": "Si30 3.81 2.24 11.56; Si43 1.68 5.40 14.01; Si45 3.64 2.11 14.02; Si46 3.05 3.99 15.42; Si48 5.65 1.05 14.63; Si54 1.75 0.91 14.57; Cl64 2.17 3.47 17.20; Cl73 4.63 4.99 16.28; Cl74 4.28 4.79 13.26; H75 5.03 3.24 18.72", "the saddle": "Si30 3.83 2.26 11.59; Si43 1.62 5.40 14.00; Si45 3.69 2.15 14.07; Si46 3.01 4.05 15.42; Si48 5.69 1.01 14.61; Si54 1.79 0.95 14.59; Cl64 2.02 3.60 17.17; Cl73 4.45 5.24 16.29; Cl74 4.23 4.88 13.27; H75 4.44 2.63 17.21", "the path's end": "Si30 3.82 2.15 11.31; Si43 1.82 5.66 14.27; Si45 3.77 1.93 13.61; Si46 2.70 4.82 16.44; Si48 5.72 1.11 14.53; Si54 1.82 1.11 14.53; Cl64 1.83 5.49 18.18; Cl73 4.69 5.04 16.91; Cl74 4.24 4.13 13.90; H75 2.47 3.38 16.35"}, "notes_on_the_results": {"doubts": ["The layer is crowded, with a Cl of the reacting atom 3.05 Å from another atom's, and the energies include that strain or its relief.", "A lower electronic state turned up at the path's end, and was relaxed there. The path itself was followed in a higher one.", "In the path's end the total moment doesn't fit the number of electrons, since levels are partly filled over the k-points. That is no true spin state of one reacting site.", "In the surface before the step Cl74 lies 2.2 Å under Si46, where it may not get directly from the gas.", "In the path's end Cl74 bridges Si37 and Si45, which the equation doesn't show."]}, "run_times": ["search for the lowest product with the learned potential PET-MAD and D3(BJ), 2 runs (74 to 75 atoms): 172 to 251 s each on 16 vCPUs (AMD EPYC).", "r²SCAN+rVV10 relaxation, with the learned potential PET-MAD choosing the steps, 11 runs (72 to 75 atoms): 22 to 364 s each on 16 vCPUs (AMD EPYC, Intel Xeon).", "r²SCAN+rVV10 single point, with a search for lower electronic states, 17 runs (72 to 75 atoms): 39 to 316 s each on 16 vCPUs (AMD EPYC, Intel Xeon).", "r²SCAN+rVV10 relaxation of a molecule in the DFT code, with the learned potential PET-MAD choosing the steps, 2 runs (1 to 2 atoms): 10 to 36 s each on 8 vCPUs (AMD EPYC).", "r²SCAN+rVV10 single point of a molecule in the DFT code, with a search for lower electronic states, 2 runs (1 to 2 atoms): 13 to 39 s each on 8 vCPUs (AMD EPYC).", "relaxations with the learned potential PET-MAD and D3(BJ) (74 atoms): 126 s on 8 vCPUs (AMD EPYC).", "search for the step's paths with the learned potential PET-MAD and D3(BJ), 2 runs (75 atoms): 610 to 807 s each on 16 vCPUs (AMD EPYC).", "starts for a second search with the learned potential PET-MAD and D3(BJ), 2 runs (75 atoms): 137 to 179 s each on 8 vCPUs (AMD EPYC).", "searches for saddles and their ends with a learned potential, and not DFT, 2 runs (75 atoms): 40 to 48 s each on one shared H100.", "rev-vdW-DF2 single point of a molecule in the DFT code, with a search for lower electronic states (1 atoms): 11 s on 8 vCPUs (AMD EPYC).", "RPBE single point of a molecule in the DFT code, with a search for lower electronic states (1 atoms): 8 s on 8 vCPUs (AMD EPYC).", "HSE06-D3(BJ) single point of a molecule in the DFT code, with a search for lower electronic states (1 atoms): 8 s on 8 vCPUs (AMD EPYC).", "rev-vdW-DF2 single point, with a search for lower electronic states, 3 runs (74 to 75 atoms): 34 to 62 s each on 16 vCPUs (AMD EPYC).", "RPBE single point, with a search for lower electronic states, 3 runs (74 to 75 atoms): 24 to 36 s each on 16 vCPUs (AMD EPYC).", "HSE06-D3(BJ) single point, with a search for lower electronic states, 2 runs (74 to 75 atoms): 14 to 16 s each on one H200.", "r²SCAN+rVV10 force constants by finite differences in the DFT code, 10 runs (74 to 75 atoms): 193 to 1,733 s each on 16 vCPUs (AMD EPYC, Intel Xeon).", "r²SCAN+rVV10 force constants by finite differences in the DFT code (1 atoms): 29 s on 8 vCPUs (AMD EPYC).", "single points on a second search's paths with the learned potential PET-MAD and D3(BJ) (75 atoms): 21 s on 4 vCPUs (AMD EPYC).", "r²SCAN+rVV10 search for saddles and their ends in the DFT code, with the learned potential PET-MAD choosing the steps (75 atoms): 1,456 s on 16 vCPUs (Intel Xeon).", "rev-vdW-DF2 single points on 3 structures in the DFT code, with a search for lower electronic states, 2 runs (75 atoms): 204 to 315 s each on 16 vCPUs (AMD EPYC, Intel Xeon).", "RPBE single points on 3 structures in the DFT code, with a search for lower electronic states, 2 runs (75 atoms): 170 to 179 s each on 16 vCPUs (AMD EPYC, Intel Xeon).", "HSE06-D3(BJ) single points on 3 structures in the DFT code, with a search for lower electronic states, 2 runs (75 atoms): 39 to 50 s each on one H100.", "single points of a molecule or a capped cluster in HSE06-D3(BJ), ωB97M-V, r²SCAN+rVV10, in a triple-zeta basis, in the DFT code, 7 runs (1 to 26 atoms): 4 to 71 s each on 8 vCPUs (AMD EPYC, AMD EPYC 9755, Intel Xeon).", "CCSD(T) of a molecule or a capped cluster in a triple-zeta basis, with MP2 in a quadruple-zeta one, in the DFT code, 6 runs (25 to 26 atoms): 154 to 506 s each on 32 vCPUs (AMD EPYC, Intel Xeon).", "CCSD(T) of a molecule or a capped cluster in a triple-zeta basis, with MP2 in a quadruple-zeta one, in the DFT code (1 atoms): 3 s on 8 vCPUs (AMD EPYC).", "search for open lines to the bond with the learned potential PET-MAD and D3(BJ) (75 atoms): 346 s on 16 vCPUs (AMD EPYC).", "r²SCAN+rVV10 search for a direct attack in the DFT code, with the learned potential PET-MAD choosing the steps, 6 runs (75 atoms): 1,234 to 5,050 s each on 16 vCPUs (AMD EPYC, Intel Xeon).", "first guesses at the step's saddles with the learned potential PET-MAD and D3(BJ) (75 atoms): 152 s on 16 vCPUs (AMD EPYC).", "relaxations with a learned potential, and not DFT (75 atoms): 18 s on one shared H100.", "checks of the proposed structures with the learned potential PET-MAD and D3(BJ) (75 atoms): 25 s on 8 vCPUs (Intel Xeon).", "search for an intact product with the learned potential PET-MAD and D3(BJ) (75 atoms): 263 s on 16 vCPUs (AMD EPYC).", "HSE06-D3(BJ) single point, with a search for lower electronic states (74 atoms): 16 s on one H100."]}